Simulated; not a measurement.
{"formula": "AlTaO4", "space_group": "C2/m", "property": "electronic permittivity and Born charges", "method": {"name": "HSE06 perturbation theory, with the ions held, on the structure from r²SCAN", "program": "dft", "known_error": "In our tests of HSE06 on 19 crystals without moments, the electronic permittivity was typically 2% from the measured one, and at worst 35% too low."}, "notes": ["The indices and the reflectance, at normal incidence, hold well below the gap and above the vibrations, and the polarisability is by Clausius and Mossotti's relation. A single permittivity is a mean over directions, and the single index and the reflectance follow from the mean electronic permittivity. The principal indices are listed lowest first, and the birefringence is their spread.", "Tensors have x along a and y in the plane of a and b, and a Born tensor is that of the atom at its site's listed position, with a row for each direction of the field. An element's sites are numbered in the structure's order.", "The structure's stability wasn't tested in HSE06.", "The values leave out spin–orbit coupling.", "The remaining notes are on the crystal's structure and ground state.", "A real form can lie above another if it is made at high pressure or temperature. DFT can also misrank two forms, as r²SCAN puts rutile above anatase, and hcp Co above bcc.", "In a wide-gap oxide of Ti, V, Nb, Ta, Mo or W, the gap in r²SCAN is typically 0 to 15% below the measured edge of absorption, by our tests."], "values": {"electronic_permittivity": 3.5, "refractive_index": 1.87, "principal_refractive_indices": [1.825, 1.892, 1.898], "birefringence": 0.073, "reflectance_below_the_gap": 0.092, "electronic_polarisability_Å3_per_formula_unit": 7.65, "electronic_permittivity_tensor": [[3.38, 0, 0.11], [0, 3.58, 0], [0.11, 0, 3.55]], "born_charges_e": [{"site": "Al", "mean": 3.41, "tensor": [[3.61, 0, -0.39], [0, 2.92, 0], [0.01, 0, 3.69]]}, {"site": "Ta", "mean": 5.53, "tensor": [[4.76, 0, 0.77], [0, 6.4, 0], [0.41, 0, 5.44]]}, {"site": "O1", "mean": -2.22, "tensor": [[-3.32, 0, -0.75], [0, -1.08, 0], [-0.59, 0, -2.25]]}, {"site": "O2", "mean": -2.03, "tensor": [[-1.05, 0, -0.14], [0, -1.12, 0], [0.02, 0, -3.93]]}, {"site": "O3", "mean": -2.2, "tensor": [[-2.41, 0, 0.45], [0, -2.32, 0], [0.18, 0, -1.88]]}, {"site": "O4", "mean": -2.49, "tensor": [[-1.59, 0, 0.06], [0, -4.81, 0], [-0.04, 0, -1.08]]}]}, "structure": {"cell": {"a": 12.13, "b": 3.778, "c": 6.457, "beta": 107.69}, "sites": [["Al", "4i", 0.201, 0, 0.3208], ["Ta", "4i", 0.1057, 0, 0.7335], ["O", "4i", 0.0576, 0, 0.3646], ["O", "4i", 0.1414, 0, 0.0261], ["O", "4i", 0.2623, 0, 0.642], ["O", "4i", 0.3585, 0, 0.2975]], "relaxed_in": "r²SCAN", "starting_structure": "a measured one from the Crystallography Open Database"}, "ground_state": {"method": "r²SCAN", "program": "dft", "energy_above_hull_meV_per_atom": 7, "magnetic_order": "none"}, "notes_on_the_results": {"notes": ["The remaining notes are on the crystal's structure and ground state.", "The crystal lies 7 meV per atom above another structure of this formula, a measured one (COD 9004254) in space group Pbcn."]}, "run_times": {"this_property": ["HSE06 single point (12 atoms, 16 k-points): 17 s on 16 vCPUs (AMD EPYC).", "HSE06 DFPT permittivity and Born charges with their ground state (12 atoms, 16 k-points): 90 s on 16 vCPUs (AMD EPYC).", "HSE06 DFPT permittivity and Born charges with their ground state (12 atoms, 72 k-points, 96-point k-mesh for the field's response in a reduced basis, 4×4×4 k-mesh for the exact exchange in that response): 21 min on 32 vCPUs (AMD EPYC).", "Together these used 11 vCPU-hours."]}}